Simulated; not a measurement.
{"formula": "MgAlF6", "space_group": "Fm-3m", "property": "band gap", "method": {"name": "HSE06, without phonons or spin–orbit coupling", "program": "The DFT code, with its own PAW data", "known_error": "We have no test on such magnets, and in our tests on 44 magnetic insulators of 3d metals HSE06 missed the measured gap by 0.7 eV on average."}, "notes": ["The remaining notes are on the crystal's structure and ground state.", "r²SCAN can give a metal moments that are too large, or that the real one lacks, and can choose the wrong order."], "caution": "The crystal's structure or ground state is in some doubt; see the notes after the results.", "structure": {"cell": {"a": 7.504}, "sites": [["Mg", "4a", 0, 0, 0], ["Al", "4b", 0.5, 0.5, 0.5], ["F", "24e", 0.2615, 0, 0]], "relaxed_in": "r²SCAN", "starting_structure": "a calculated one from the Alexandria database"}, "values": {"band_gap_eV": 0.44, "gap_type": null, "least_direct_gap_eV": null, "sizes_of_the_largest_moments_within_atomic_spheres_μB": {"F": 0.17}}, "ground_state": {"method": "r²SCAN", "program": "dft", "energy_above_hull_meV_per_atom": 119, "band_gap_eV": 0.0, "magnetic_order": "ferromagnetic"}, "notes_on_the_results": {"notes": ["By itself the majority spin has a gap of 10.43 eV, and the minority spin one of 0.44.", "The band edges were sought over the whole zone, but the least direct gap wasn't.", "HSE06's state is the lowest that the DFT code found in a search among other orbitals, spin states and valences, in the ground state's cell and magnetic order.", "It lies 14 meV per atom below the state that HSE06 reaches without a search, which has no gap.", "Its electrons have less symmetry than the structure, which wasn't relaxed in that state.", "A distortion would probably widen the gap.", "The search can miss a lower state, and doesn't try orders of the charges or orbitals that need a larger cell.", "The gap is from a k-mesh of 125 points, and changes by under 1% on one of 343.", "The remaining notes are on the crystal's structure and ground state.", "The crystal's carriers and moments are those of holes in its anions' p bands. A functional without exact exchange spreads such holes too far, and so can a hybrid on the same symmetric structure. A real crystal would probably trap them, on single anions or in bonds between two, and not be a magnetic metal."]}, "run_times": {"this_property": ["HSE06 single point (8 atoms, 5×5×5 k-mesh, spin-polarised): 20 s on 16 vCPUs (Intel Xeon).", "HSE06 search for a lower state of the electrons (8 atoms, 5×5×5 k-mesh, spin-polarised): 8.2 min on 16 vCPUs (Intel Xeon).", "HSE06 single point with a search for the band edges (8 atoms, 5×5×5 k-mesh, spin-polarised): 28 s on 16 vCPUs (Intel Xeon).", "HSE06 single point with a search for the band edges, on a denser k-mesh (8 atoms, 7×7×7 k-mesh, spin-polarised): 68 s on 16 vCPUs (Intel Xeon).", "Together these used 2.7 vCPU-hours."]}}